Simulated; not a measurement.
{"formula": "CaMgB2O5", "space_group": "P2_1/c", "property": "effective masses", "method": {"name": "r²SCAN without spin–orbit coupling or phonons, as the bare bands' conductivity masses, averaged over each edge's carriers at 300 K", "program": "The DFT code and BoltzTraP2 26.3.1", "known_error": "We have no test on bands as narrow as its holes', whose masses depend strongly on the functional, and whose real carriers often hop as small polarons, while in our tests the electrons' masses of 12 semiconductors were 8% off HSE06's."}, "notes": ["A carrier's mass is the harmonic mean over directions.", "The distance to the next band is the least at one k-point, among the states within 0.1 eV of the edge.", "The remaining notes are on the crystal's structure and ground state.", "The gap in r²SCAN is typically 20 to 30% too narrow, by our tests."], "values": {"electron_mass_mₑ": 0.53, "electron_masses_by_direction_mₑ": {"along b": 0.48, "at 5° from c": 0.51, "at 5° from the normal to the bc plane": 0.61}, "electron_density_of_states_mass_mₑ": 0.52, "effective_density_of_conduction_states_at_300_K_per_cm3": 9.4e+18, "conduction_bottom_at": "Γ", "distance_to_the_next_conduction_band_eV": 0.46, "hole_mass_mₑ": 6.4, "hole_masses_by_direction_mₑ": {"at 23° from the normal to the ab plane": 3.8, "along [10−1]": 5.6, "along b": 36}, "hole_density_of_states_mass_mₑ": 5.8, "effective_density_of_valence_states_at_300_K_per_cm3": 3.5e+20, "valence_top_at": "Γ", "distance_to_the_next_valence_band_eV": 0.0}, "structure": {"cell": {"a": 12.314, "b": 11.057, "c": 5.485, "beta": 101.57}, "sites": [["Ca", "4e", 0.0904, 0.127, 0.1541], ["Ca", "4e", 0.4067, 0.6185, 0.3708], ["Mg", "4e", 0.2376, 0.6277, 0.748], ["Mg", "4e", 0.2638, 0.1275, 0.7539], ["B", "4e", 0.011, 0.6199, 0.8525], ["B", "4e", 0.174, 0.6246, 0.2019], ["B", "4e", 0.3271, 0.1171, 0.2894], ["B", "4e", 0.4909, 0.1243, 0.6267], ["O", "4e", 0.0582, 0.6287, 0.1098], ["O", "4e", 0.07, 0.5827, 0.6836], ["O", "4e", 0.0957, 0.1578, 0.7143], ["O", "4e", 0.2186, 0.6984, 0.394], ["O", "4e", 0.2394, 0.5495, 0.0966], ["O", "4e", 0.2689, 0.1964, 0.4038], ["O", "4e", 0.2741, 0.0442, 0.1017], ["O", "4e", 0.4044, 0.6684, 0.8157], ["O", "4e", 0.4328, 0.094, 0.8032], ["O", "4e", 0.4428, 0.1106, 0.37]], "relaxed_in": "r²SCAN", "starting_structure": "a measured one from the Crystallography Open Database"}, "ground_state": {"method": "r²SCAN", "program": "dft", "energy_above_hull_meV_per_atom": 0, "magnetic_order": "none"}, "run_times": {"this_property": ["r²SCAN single point with band energies, 5 runs (72 atoms, 16 k-points): from 40 s (bands at 30 k-points) to 5.0 min (bands at 320 k-points) on 16 vCPUs (AMD EPYC), summing to 12 min.", "BoltzTraP2, band interpolation and Boltzmann transport (72 atoms, 14 bands, 287 irreducible k-points): 6 s on 4 vCPUs (AMD EPYC).", "Together these used 3.2 vCPU-hours."]}}